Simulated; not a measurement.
{"formula": "HgGa4P4Se", "space_group": "R3m", "property": "point defect", "of": {"defect": "Ni on Ga's site", "site": ["Ga", "3a", 0, 0, 0.5885]}, "method": {"name": "r²SCAN supercell at one k-point, searched from several starting structures in PBEsol, corrected for its size, and set against HSE06's band edges", "program": "VASP 6.6.1, with our DFT code for the band edges and the permittivity, and pydefect 0.10.1 for the correction", "known_error": "Twenty-nine levels of Ti to Cu, nearly all in tetrahedral semiconductors, were 0.2 eV from measured ones on average, but both in gaps of over 3.5 eV were 0.8 too high; formation energies were 0.5 eV off for Schottky and Frenkel pairs, nearly all in halides, and a like calculation of neutral oxygen vacancies was 0.8 eV off."}, "notes": ["Where Ni has a partly filled d or f shell, its levels are less sure, since r²SCAN misplaces such a shell.", "Only the nearest neighbours are listed, so longer bonds may be left out.", "The remaining notes are on the crystal's structure and ground state.", "With spin–orbit coupling a gap in r²SCAN is usually too narrow, so it needn't be nearer the real one than the gap without."], "caution": "The crystal's structure or ground state is in some doubt; see the notes after the results.", "values": {"host_band_gap_eV": 1.63, "stable_charges": [0, -1, -2], "transition_levels": [{"charges": "0/-1", "above_valence_band_eV": 0.26, "below_conduction_band_eV": 1.38}, {"charges": "-1/-2", "above_valence_band_eV": 1.07, "below_conduction_band_eV": 0.56}], "formation_energy_with_fermi_level_at_valence_band_top_eV": {"+1": 1.85, "0": 1.78, "-1": 2.03, "-2": 3.11, "-3": 4.77}, "formation_energy_with_fermi_level_in_mid_gap_eV": 1.22, "growth_for_these_energies": {"favours_the_defect": "most", "chemical_potentials_from_elements_at_0_K_eV": {"Ni": -1.29, "Ga": -1.04}, "in_equilibrium_with": ["the phases into which the crystal would decompose, in its place", "elemental Hg", "solid GaP from the Materials Project", "solid HgP₂ (structure by analogy)", "solid NiP₃ from the Materials Project"]}, "unpaired_electrons": {"0": 3, "-1": 2, "-2": 1}, "capture_of_a_carrier": {"charge_before": -2, "captures": "hole", "zero_phonon_line_eV": 1.07, "relaxation_energy_eV": 0.2, "mean_phonon_energy_meV": 27, "huang_rhys_factor": 7.5, "classical_barrier_to_nonradiative_capture_eV": 0.92, "emission_peak_if_radiative_eV": 0.87, "emission_width_at_300_K_eV": 0.25}}, "structure": {"cell": {"a": 3.904, "c": 49.27}, "sites": [["Hg", "3a", 0, 0, 0], ["Ga", "3a", 0, 0, 0.1919], ["Ga", "3a", 0, 0, 0.398], ["Ga", "3a", 0, 0, 0.5885], ["Ga", "3a", 0, 0, 0.795], ["P", "3a", 0, 0, 0.0494], ["P", "3a", 0, 0, 0.2399], ["P", "3a", 0, 0, 0.4461], ["P", "3a", 0, 0, 0.843], ["Se", "3a", 0, 0, 0.6374]], "relaxed_in": "r²SCAN", "starting_structure": "a calculated one, made by putting other elements into a structure from the Materials Project or the Crystallography Open Database and relaxing it with the learned potential PET-OMat"}, "ground_state": {"method": "r²SCAN", "program": "our DFT code", "energy_above_hull_meV_per_atom": 29, "magnetic_order": "none"}, "notes_on_the_results": {"notes": ["Charges from +1 to −3 were calculated, in a supercell of 70 atoms whose images lie 10.3 Å apart. There, at one mean-value k-point, away from Γ, VASP relaxed 24 defect structures with PBEsol, and then, with r²SCAN, the best at each charge that the defect held. A relaxation stops, often at its first step in the second functional, once it is predicted to gain under 4 meV more in the first or 8 meV in the second, and that gain is counted. One that runs out of steps may have up to 50 meV left. The size correction (after Kumagai and Oba) uses a static permittivity of 12.9 to 14.5 by axis. Of three sites it is on the one that is lowest at a charge of −1, by 0.31 and 0.42 eV in PBEsol. Its other charges were started only there, and on another site its levels may differ. Of the four sites that Ga has, only three were calculated.", "Aligned by the mean electrostatic potential, HSE06's valence-band top lies 0.26 eV below r²SCAN's, and its conduction-band bottom 0.20 eV above r²SCAN's, whose gap is 1.18 eV with the supercell's settings. These values leave out spin–orbit coupling, which narrows the ground state's gap by 0.11 eV. Unless it is said below, a deep level stays put while those edges move, so its depth changes by that edge's shift.", "No positive state was found to be stable in the gap (though the crossing (+1/0) lies only 0.07 eV inside the valence band).", "At a charge of −1, with two unpaired electrons and 68% of the atoms' spin on one Ni, it has 3 P at 2.28 Å and 1 Se at 2.32 Å, where Ga had 3 P at 2.38 Å and 1 Se at 2.41 Å. At a charge of −2, with one unpaired electron and 74% of the atoms' spin on one Ni, it has 3 P at 2.22 Å and 1 Se at 2.34 Å, where Ga had 3 P at 2.38 Å and 1 Se at 2.41 Å. At a charge of 0, with three unpaired electrons and 52% of the atoms' spin on one Ni, it has 3 P at 2.25 Å and 1 Se at 2.29 Å, where Ga had 3 P at 2.38 Å and 1 Se at 2.41 Å.", "These energies put the crystal 29 meV per atom above its competing phases of other formulas, which is within the functional's error, so it is taken as level with them, which narrows the chemical potentials' range or fixes them.", "At a charge of −2 the defect can capture a hole from the valence-band top, which frees 1.07 eV. The atoms then move, by 3.3 amu^½ Å in mass-weighted distance, and give 0.20 eV to phonons, so the emission peaks at 0.87 eV. Of that relaxation, 0.05 eV is the correction for the cell's size, mostly for the ions' polarisation beyond it. The motion and its forces are only those within the cell. By the forces that set off that motion, the phonons' mean energy is 27 meV, and so the Huang–Rhys factor is 7.5. That makes the band 0.18 eV wide at half its height in the cold, and 0.25 eV at 300 K. The two states' parabolas cross 0.92 eV up, which is the classical barrier to capture without light. Any error in HSE06's gap passes into these energies. Stiff modes rule the phonons' mean energy, so the Huang–Rhys factor is a lower bound. This isn't the light of a transition within Ni's own d or f shells, which wasn't calculated. In our tests in GaN, this method's emission peaks were 0.15 to 0.9 eV too low.", "With the Fermi level less than 0.08 eV below the conduction-band bottom its energy is below zero, so it would form until it had pushed the Fermi level back.", "The remaining notes are on the crystal's structure and ground state.", "Without spin–orbit coupling, a narrow gap in r²SCAN of a compound of Sb, Te, Hg or Tl can be too wide as well as too narrow."]}, "run_times": {"this_property": ["Our DFT code, r²SCAN single point (10 atoms, 49 k-points): 11 s on 4 vCPUs (AMD EPYC).", "Our DFT code, HSE06 single point with band energies (10 atoms, 100 k-points, bands at 2 k-points): 40 min on 16 vCPUs (AMD EPYC).", "Our DFT code, r²SCAN single point with band energies (10 atoms, 121 k-points, bands at 4 k-points): 13 s on 4 vCPUs (AMD EPYC).", "Our DFT code, r²SCAN DFPT Γ-point phonons, permittivity and Born charges with their ground state (10 atoms, 128 k-points, 1,024-point k-mesh for the density and further k-points of its own for the field's response): 2.3 min on 16 vCPUs (AMD EPYC).", "pydefect, finite-size charge corrections, 29 runs: 2 to 3 s each on 4 vCPUs, summing to 61 s.", "Its runs, timed or not, include those on the perfect crystal, and any on an element, but not those behind its hull of competing phases."]}}